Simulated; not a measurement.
{"material": "Hf0.5Zr0.5O2 with Mg on 6.25% of the cation sites and compensating vacancies on 3.12% of the O sites, as a (001) film at -2% biaxial strain", "wanted": "its permittivity, stiffness and piezoelectric constants", "series": ["Hf0.5Zr0.5O2 with n Mg on cation sites and n anion vacancies, in a cell of 32 formula units, as a (001) film at -2% strain: the number n changes", "Hf0.5Zr0.5O2 with 2 X on cation sites and 2 anion vacancies, in a cell of 32 formula units, as a (001) film at -2% strain: the element X changes", "Hf0.5Zr0.5O2 with 2 Mg on cation sites and 2 anion vacancies, in a cell of 32 formula units, as a (001) film: the strain changes", "Fluorite oxides with 2 Mg on cation sites and 2 anion vacancies, in a cell of 32 formula units, as a (001) film at -2% strain: the host changes"], "method": "Plane-wave PAW DFT in our DFT code, at 0 K, in a neutral periodic cell of 32 formula units, Hf15Zr15Mg2O62, with a smooth cutoff centred at 570 eV (510 in HSE06). Structures were searched with the learned potential PET-MAD, and relaxed on the forces of r²SCAN+rVV10. The cations are in one fixed quasi-random arrangement. Vacancies and guest anions are on the lowest sites that a search of each stress-free phase found. The search for the tetragonal phase leans against forms in which Hf and Zr lose their eighth bond, so such a form can lie lower. The film is a bulk cell with no surfaces, whose plane is held at this strain from the same composition's stress-free polar phase (positive is tensile). It can stretch and shear out of that plane. The other phases are clamped to that plane, each in the lowest of the orientations that fit it best. One that wasn't found may last in an orientation that fits less well. Values in r²SCAN, PBEsol and LDA are each relaxed again in that functional, on its own lattice. Gaps are between the last filled and the first empty level on four k-points that include Γ, after a search for lower electronic states, and HSE06's are on the r²SCAN+rVV10 structures. Optical permittivities and Born charges are by perturbation theory, on k-points that our DFT code refines. The ions' harmonic response, the stiffness and the Berry phases are by finite differences on the k-point (¼, ¼, ¼).", "definitions": "Permittivities are relative and at fixed strain, stiffnesses are at fixed field, and piezoelectric constants are the proper ones. All are those of one domain, with no part from moving walls, hopping defects or a change of phase. Axes 1, 2 and 3 are x, y and z, which lie along or near each cell's a, b and c. In the polar phase a is the long axis, and c points along the polarisation as counted from the fluorite structure. The tetragonal phase has a cell like the fluorite's, and its fourfold axis is that of its largest shift, which is usually a. d33f is along the normal of the film, with the plane across it clamped. A mean is a third of the trace. Stiffnesses are the slopes of the stress in the strained state, and C13 is that of σ3. The effective polar frequency is that at which one vibration with all the Born charges' strength would give the ions' part of the permittivity. The shifts are means along axis 3, for a field or a strain along it, and linearity is tested only there. Coordinations are Hoppe's effective ones.", "known_errors": ["Mean errors of r²SCAN+rVV10 against measurements at room temperature, with marks that were set beforehand: monoclinic and polar fluorites' static permittivity, 17% on 4 values (mark 25%); bulk yttria-stabilised zirconia's static permittivity, 21% on 4 values (mark 20%) and 44% on 1 change with doping, which misses; doped tetragonal and cubic films' static permittivity, 41% on 6 values (mark 25%), which misses; yttria-stabilised zirconia's optical permittivity, 9% on 1 value (mark 10%).", "For HfO2 and its alloys alone, the sizes were off by these amounts: static permittivity −31 to +145% (8 values).", "For ZrO2 and its alloys alone, the sizes were off by these amounts: static permittivity −11 to +27% (6 values); optical permittivity +9% (1 value).", "Laboratories differ by up to about half on these permittivities. Stiffnesses, piezoelectric constants, strained films and uncompensated vacancies weren't checked against measurements.", "Against denser k-meshes, in one or two doped cells, the semilocal permittivities, stiffnesses and e33 moved by 0.2% at most, and the shears' e by under 2%, but the one k-point splits tetragonal HfO2's two equal principal values by up to 6%.", "In 16 polar cells VASP, along our DFT code's patterns of shifts, differed on average by 2.9% in the ions' part of ε33, 3.7% in e33 and 0.6% in C33.", "In 3 doped hafnias, the standard deviation between two or three quasi-random arrangements was 0 to 2% in the monoclinic phase's mean static permittivity, 1 to 5% in the polar one's, 18 to 39% in the tetragonal one's and 7 to 43% in e33.", "In 5 doped zirconias, the standard deviation between two or three quasi-random arrangements was 0 to 1% in the monoclinic phase's mean static permittivity, 1 to 10% in the polar one's, 2 to 7% in the tetragonal one's and 3 to 32% in e33."], "doubts": ["Some of these results are doubtful; see the notes after them."], "phases": {"polar orthorhombic (Pca2₁)": {"mean_static_permittivity": {"r²SCAN+rVV10": 23.3, "r²SCAN": 23.3, "PBEsol": 24.4, "LDA": 25.2}, "static_permittivity_normal_to_the_film": {"r²SCAN+rVV10": 28.6, "r²SCAN": 27.9, "PBEsol": 29.1, "LDA": 33.2}, "static_permittivity_11_22_33": {"r²SCAN+rVV10": [19.0, 22.3, 28.6], "r²SCAN": [19.4, 22.7, 27.9], "PBEsol": [20.2, 24.0, 29.1], "LDA": [19.3, 23.2, 33.2]}, "mean_optical_permittivity": {"r²SCAN+rVV10": 4.77, "r²SCAN": 4.74, "PBEsol": 5.18, "LDA": 5.19}, "e33_C_per_m2": {"r²SCAN+rVV10": 0.13, "r²SCAN": 0.17, "PBEsol": 0.12, "LDA": 0.36}, "e31_C_per_m2": {"r²SCAN+rVV10": 0.61, "r²SCAN": 0.33, "PBEsol": 0.61, "LDA": 1.74}, "e32_C_per_m2": {"r²SCAN+rVV10": -1.31, "r²SCAN": -1.2, "PBEsol": -1.19, "LDA": -1.4}, "e15_C_per_m2": {"r²SCAN+rVV10": 0.29, "r²SCAN": 0.27, "PBEsol": 0.31, "LDA": 0.38}, "e24_C_per_m2": {"r²SCAN+rVV10": 0.96, "r²SCAN": 0.96, "PBEsol": 1.02, "LDA": 1.07}, "d33f_pm_per_V": {"r²SCAN+rVV10": 0.38, "r²SCAN": 0.5, "PBEsol": 0.39, "LDA": 1.04}, "C11_C22_C33_GPa": {"r²SCAN+rVV10": [392, 404, 423], "r²SCAN": [383, 402, 420], "PBEsol": [372, 386, 404], "LDA": [380, 409, 423]}, "C23_C13_C12_GPa": {"r²SCAN+rVV10": [154, 119, 189], "r²SCAN": [151, 114, 181], "PBEsol": [149, 117, 181], "LDA": [162, 122, 201]}, "C44_C55_C66_GPa": {"r²SCAN+rVV10": [74, 84, 115], "r²SCAN": [73, 81, 113], "PBEsol": [68, 79, 109], "LDA": [72, 82, 113]}, "gap_eV": {"r²SCAN+rVV10": 4.32, "r²SCAN": 4.34, "PBEsol": 3.82, "LDA": 3.85, "HSE06": 5.45}, "lattice_constants_A": {"r²SCAN+rVV10": [5.116, 4.944, 5.142], "r²SCAN": [5.132, 4.955, 5.154], "PBEsol": [5.11, 4.939, 5.137], "LDA": [5.063, 4.902, 5.097]}, "what_explains_them_in_r²SCAN+rVV10": {"angles_deg": [90.6, 90.4, 90.0], "volume_per_cation_site_A3": 32.51, "density_g_per_cm3": 8.118, "by_element": {"Mg": {"coordination": 5.2, "bond_A": 2.058, "bader_charge_e": 1.76, "mean_born_charge_e": 2.27, "shift_against_O_pm_per_MV_per_cm": 1.11, "shift_against_O_pm_per_percent_of_strain": -0.35}, "Hf": {"coordination": 6.7, "bond_A": 2.109, "bader_charge_e": 2.72, "mean_born_charge_e": 5.17, "shift_against_O_pm_per_MV_per_cm": 0.99, "shift_against_O_pm_per_percent_of_strain": -0.22}, "Zr": {"coordination": 6.6, "bond_A": 2.128, "bader_charge_e": 2.68, "mean_born_charge_e": 5.3, "shift_against_O_pm_per_MV_per_cm": 1.0, "shift_against_O_pm_per_percent_of_strain": -0.19}, "O": {"coordination": 3.4, "bond_A": 2.114, "bader_charge_e": -1.36, "mean_born_charge_e": -2.61}}, "mean_stress_in_the_plane_GPa": -9.3, "anions'_mean_polar_shift_A": 0.246, "vacancies'_and_guest_anions'_sites": [{"what": "anion vacancy", "bonded_sites": ["Hf", "Mg", "Zr"], "nearest_dopant_A": 2.2, "nearest_vacancy_A": 3.0}, {"what": "anion vacancy", "bonded_sites": ["Hf", "Mg", "Zr"], "nearest_dopant_A": 2.0, "nearest_vacancy_A": 3.0}], "effective_polar_frequency_per_cm": 303, "ions'_part_of_the_permittivity_33": {"linear": 23.8, "between fields of ±1 MV/cm": 23.9}, "with_the_ions_clamped": {"e33_C_per_m2": 0.56, "C33_GPa": 464}, "ions'_part_of_e33_C_per_m2": {"linear": -0.44, "between strains of ±0.5%": -0.44}}}, "tetragonal (P4₂/nmc)": {"orientation": "It has its fourfold axis along the film's normal.", "mean_static_permittivity": {"r²SCAN+rVV10": 35.0, "r²SCAN": 33.2, "PBEsol": 38.6, "LDA": 36.7}, "static_permittivity_normal_to_the_film": {"r²SCAN+rVV10": 20.0, "r²SCAN": 20.2, "PBEsol": 21.5, "LDA": 21.4}, "static_permittivity's_principal_values": {"r²SCAN+rVV10": [19.9, 35.0, 50.0], "r²SCAN": [20.1, 34.5, 44.9], "PBEsol": [21.4, 38.6, 55.8], "LDA": [21.2, 39.6, 49.3]}, "mean_optical_permittivity": {"r²SCAN+rVV10": 4.79, "r²SCAN": 4.76, "PBEsol": 5.21, "LDA": 5.23}, "gap_eV": {"r²SCAN+rVV10": 4.57, "r²SCAN": 4.59, "PBEsol": 4.04, "LDA": 4.01, "HSE06": 5.73}, "lattice_constants_A": {"r²SCAN+rVV10": [5.116, 4.944, 5.173], "r²SCAN": [5.132, 4.955, 5.193], "PBEsol": [5.11, 4.939, 5.162], "LDA": [5.063, 4.902, 5.106]}, "share_of_Hf_and_Zr_with_eight_bonds_of_those_that_vacancies_allow": {"r²SCAN+rVV10": 0.71, "r²SCAN": 0.58, "PBEsol": 0.71, "LDA": 0.89}, "what_explains_them_in_r²SCAN+rVV10": {"angles_deg": [90.4, 90.4, 90.0], "volume_per_cation_site_A3": 32.71, "density_g_per_cm3": 8.07, "by_element": {"Mg": {"coordination": 4.9, "bond_A": 2.043, "bader_charge_e": 1.77, "mean_born_charge_e": 2.25, "shift_against_O_pm_per_MV_per_cm": 0.84}, "Hf": {"coordination": 6.5, "bond_A": 2.12, "bader_charge_e": 2.72, "mean_born_charge_e": 5.2, "shift_against_O_pm_per_MV_per_cm": 0.52}, "Zr": {"coordination": 6.8, "bond_A": 2.149, "bader_charge_e": 2.69, "mean_born_charge_e": 5.32, "shift_against_O_pm_per_MV_per_cm": 0.63}, "O": {"coordination": 3.4, "bond_A": 2.131, "bader_charge_e": -1.37, "mean_born_charge_e": -2.62}}, "mean_stress_in_the_plane_GPa": -4.0, "anions'_mean_tetragonal_shift_along_a_b_c_A": [0.01, 0.03, 0.24], "vacancies'_and_guest_anions'_sites": [{"what": "anion vacancy", "bonded_sites": ["Hf", "Mg", "Zr", "Zr"], "nearest_dopant_A": 2.1, "nearest_vacancy_A": 5.6}, {"what": "anion vacancy", "bonded_sites": ["Hf", "Hf", "Mg", "Zr"], "nearest_dopant_A": 2.1, "nearest_vacancy_A": 5.6}], "effective_polar_frequency_per_cm": 235, "ions'_part_of_the_permittivity_33": {"linear": 15.4, "between fields of ±1 MV/cm": 15.4}}}, "monoclinic (P2₁/c)": {"orientation": "It has its long axis (when stress-free) along the film's normal and its twofold axis in the film's plane.", "mean_static_permittivity": {"r²SCAN+rVV10": 17.2, "r²SCAN": 17.3, "PBEsol": 17.7, "LDA": 17.2}, "static_permittivity_normal_to_the_film": {"r²SCAN+rVV10": 15.4, "r²SCAN": 15.5, "PBEsol": 15.8, "LDA": 15.3}, "static_permittivity's_principal_values": {"r²SCAN+rVV10": [15.3, 18.0, 18.4], "r²SCAN": [15.2, 18.2, 18.4], "PBEsol": [15.6, 18.6, 18.9], "LDA": [15.3, 17.8, 18.4]}, "mean_optical_permittivity": {"r²SCAN+rVV10": 4.61, "r²SCAN": 4.58, "PBEsol": 4.99, "LDA": 5.01}, "gap_eV": {"r²SCAN+rVV10": 4.28, "r²SCAN": 4.29, "PBEsol": 3.78, "LDA": 3.76, "HSE06": 5.42}, "lattice_constants_A": {"r²SCAN+rVV10": [5.116, 4.944, 5.363], "r²SCAN": [5.132, 4.955, 5.38], "PBEsol": [5.11, 4.939, 5.363], "LDA": [5.063, 4.902, 5.318]}, "what_explains_them_in_r²SCAN+rVV10": {"angles_deg": [97.9, 89.8, 90.0], "volume_per_cation_site_A3": 33.59, "density_g_per_cm3": 7.858, "by_element": {"Mg": {"coordination": 5.8, "bond_A": 2.087, "bader_charge_e": 1.76, "mean_born_charge_e": 2.24, "shift_against_O_pm_per_MV_per_cm": 0.48}, "Hf": {"coordination": 6.5, "bond_A": 2.102, "bader_charge_e": 2.71, "mean_born_charge_e": 5.1, "shift_against_O_pm_per_MV_per_cm": 0.42}, "Zr": {"coordination": 6.5, "bond_A": 2.115, "bader_charge_e": 2.67, "mean_born_charge_e": 5.19, "shift_against_O_pm_per_MV_per_cm": 0.43}, "O": {"coordination": 3.4, "bond_A": 2.108, "bader_charge_e": -1.36, "mean_born_charge_e": -2.56}}, "mean_stress_in_the_plane_GPa": -9.0, "vacancies'_and_guest_anions'_sites": [{"what": "anion vacancy", "bonded_sites": ["Hf", "Mg", "Zr"], "nearest_dopant_A": 2.0, "nearest_vacancy_A": 6.0}, {"what": "anion vacancy", "bonded_sites": ["Hf", "Mg", "Zr"], "nearest_dopant_A": 2.0, "nearest_vacancy_A": 6.0}], "effective_polar_frequency_per_cm": 360, "ions'_part_of_the_permittivity_33": {"linear": 10.9, "between fields of ±1 MV/cm": 10.9}}}}, "changes": {"from": "Hf0.5Zr0.5O2 with Mg on 6.25% of the cation sites and compensating vacancies on 3.12% of the O sites, as a (001) film at 0% biaxial strain", "the polar phase's static permittivity normal to the film": {"r²SCAN+rVV10": 2.3, "r²SCAN": 1.5, "PBEsol": 2.2, "LDA": 6.3, "methods_agree_on_the_sign": "yes"}, "the polar phase's e33, in C/m²": {"r²SCAN+rVV10": 0.86, "r²SCAN": 0.84, "PBEsol": 0.85, "LDA": 1.12, "methods_agree_on_the_sign": "yes"}, "the polar phase's d33 with its plane clamped, in pm/V": {"r²SCAN+rVV10": 2.22, "r²SCAN": 2.19, "PBEsol": 2.32, "LDA": 2.91, "methods_agree_on_the_sign": "yes"}, "the monoclinic phase's static permittivity normal to the film, with its long axis (when stress-free) along the film's normal and its twofold axis in the film's plane": {"r²SCAN+rVV10": 0.1, "r²SCAN": -0.2, "PBEsol": -0.2, "LDA": 0.2, "methods_agree_on_the_sign": "too close to tell"}}, "r²SCAN+rVV10_structure_of_the_polar_phase": {"cell_A": [[10.231, 0.0, 0.0], [0.0, 9.889, 0.0], [-0.067, -0.112, 10.283]], "fractional_positions": {"Mg": "0.9833 0.9649 0.0129; 0.7632 0.5085 0.7314", "Hf": "0.9824 0.9883 0.5102; 0.0160 0.7601 0.2526; 0.9830 0.4962 0.4975; 0.0223 0.2765 0.7377; 0.7310 0.7575 0.4968; 0.7370 0.2640 0.5104; 0.5157 0.7553 0.7489; 0.5157 0.7595 0.2492; 0.4928 0.4898 0.0007; 0.4840 0.4894 0.4991; 0.5270 0.2666 0.7537; 0.2630 0.9867 0.2547; 0.2304 0.7596 0.0022; 0.2323 0.7604 0.5035; 0.2512 0.2580 0.9824", "Zr": "0.0094 0.7573 0.7561; 0.9827 0.4862 0.9941; 0.0012 0.2546 0.2568; 0.7494 0.9846 0.7465; 0.7709 0.9900 0.2499; 0.7353 0.7574 0.9938; 0.7660 0.4952 0.2525; 0.7439 0.2583 0.0061; 0.4807 0.9912 0.0048; 0.4808 0.9912 0.5023; 0.5193 0.2589 0.2535; 0.2594 0.9886 0.7593; 0.2716 0.4981 0.7465; 0.2623 0.4901 0.2404; 0.2368 0.2568 0.4937", "O": "0.8662 0.8850 0.8744; 0.8751 0.8528 0.6256; 0.8695 0.8553 0.3783; 0.8775 0.8429 0.1289; 0.9310 0.5857 0.8241; 0.8145 0.5901 0.5506; 0.9365 0.5891 0.3173; 0.8139 0.5860 0.0634; 0.8966 0.3121 0.8863; 0.8829 0.3653 0.6258; 0.8662 0.3538 0.3781; 0.8843 0.3654 0.1312; 0.8349 0.1055 0.6066; 0.9276 0.0933 0.3473; 0.8685 0.1095 0.0968; 0.6053 0.8996 0.8735; 0.6264 0.8928 0.6217; 0.6166 0.8985 0.3735; 0.6328 0.8979 0.1227; 0.6886 0.6752 0.8102; 0.5617 0.6629 0.5637; 0.6840 0.6668 0.3149; 0.5658 0.6638 0.0683; 0.6290 0.3934 0.8817; 0.6301 0.3978 0.6265; 0.6203 0.3962 0.3791; 0.6340 0.3950 0.1290; 0.6866 0.1534 0.8350; 0.5786 0.1520 0.5857; 0.6835 0.1580 0.3326; 0.5805 0.1520 0.0815; 0.3644 0.8540 0.8771; 0.3768 0.8554 0.6284; 0.3681 0.8511 0.3768; 0.3792 0.8536 0.1266; 0.4407 0.5878 0.8197; 0.3169 0.5895 0.5666; 0.4347 0.5855 0.3112; 0.3154 0.5827 0.0618; 0.3765 0.3593 0.8694; 0.3853 0.3509 0.6221; 0.3660 0.3565 0.3693; 0.3889 0.3506 0.1181; 0.4161 0.1072 0.8361; 0.3169 0.0914 0.5772; 0.4275 0.0931 0.3272; 0.3037 0.0895 0.0757; 0.1126 0.8895 0.8832; 0.1270 0.8975 0.6315; 0.1181 0.8968 0.3822; 0.1295 0.8936 0.1321; 0.1850 0.6635 0.8195; 0.0662 0.6632 0.5734; 0.1861 0.6596 0.3237; 0.0739 0.6460 0.0815; 0.1318 0.4012 0.8654; 0.1341 0.3990 0.6181; 0.1140 0.3956 0.3674; 0.1298 0.3506 0.1115; 0.1446 0.1446 0.8421; 0.0744 0.1591 0.5754; 0.1742 0.1560 0.3150"}}, "notes_on_the_results": {"doubts": ["In r²SCAN+rVV10, r²SCAN and PBEsol the tetragonal cell has distorted with the cell's own period, and only 58 to 71% of the Hf and Zr that could have eight bonds keep them. That can halve its permittivity. The other methods are in a less distorted form."]}, "run_times": ["one phase's search with PET-MAD, and its r²SCAN+rVV10 relaxations in our DFT code, 3 runs (94 atoms): 1,218 to 1,842 s each on 4 vCPUs (AMD EPYC).", "one phase's search with PET-MAD, and its r²SCAN+rVV10 relaxations in our DFT code, 3 runs (94 atoms): 1,594 to 2,554 s each on 8 vCPUs (AMD EPYC).", "one phase's r²SCAN+rVV10 relaxations in our DFT code as a clamped film, with starts and steps from PET-MAD, 3 runs (94 atoms): 248 to 507 s each on 8 vCPUs (Intel Xeon).", "r²SCAN+rVV10 relaxations and responses to fields and strains, for 3 phases, in our DFT code (94 atoms): 7,518 s on 16 vCPUs (Intel Xeon).", "the phases relaxed again in r²SCAN, in our DFT code, with steps from PET-MAD (94 atoms): 580 s on 8 vCPUs (Intel Xeon).", "r²SCAN relaxations and responses to fields and strains, for 3 phases, in our DFT code (94 atoms): 1,939 s on 16 vCPUs (AMD EPYC).", "the phases relaxed again in PBEsol, in our DFT code, with steps from PET-MAD (94 atoms): 399 s on 8 vCPUs (Intel Xeon).", "PBEsol relaxations and responses to fields and strains, for 3 phases, in our DFT code (94 atoms): 1,405 s on 16 vCPUs (AMD EPYC).", "the phases relaxed again in LDA, in our DFT code, with steps from PET-MAD (94 atoms): 492 s on 8 vCPUs (Intel Xeon).", "LDA relaxations and responses to fields and strains, for 3 phases, in our DFT code (94 atoms): 2,480 s on 16 vCPUs (Intel Xeon).", "HSE06 single points in our DFT code, with a search for lower electronic states (94 atoms): 29 s on one H100."]}